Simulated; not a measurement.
{"formula": "Ag2In2GeSe6", "space_group": "Cc", "property": "relaxed structure and ground state", "method": {"name": "vdW-DF-cx", "program": "VASP 6.6.1", "in_general": "The crystal is relaxed with density functional theory in VASP, a plane-wave PAW code, using vdW-DF-cx, a nonlocal van der Waals functional, with spin. DFT starts from a learned potential's guess (PET-MAD or PET-OMat) where that lies near the starting structure, and from the starting structure too where the guess goes far. A few collinear magnetic orders are tried wherever a moment survives, and the relaxation keeps the starting symmetry unless such an order lowers it. All this is at 0 K, for perfectly ordered crystals, without zero-point energy, spin–orbit coupling or a Hubbard U. VASP gives the energies, forces and stresses, and our own optimiser moves the atoms and the cell, with the stress corrected for the finite cutoff."}, "values": {"volume_Å3_per_atom": 25.63, "density_g_per_cm3": 5.84, "formation_energy_eV_per_atom": -0.306, "band_gap_eV": 0.31, "least_direct_gap_eV": 0.31, "magnetic_order": "none"}, "structure": {"cell": {"a": 12.662, "b": 7.513, "c": 12.624, "beta": 110.14}, "sites": [["Ag", "4a", 0, 0.0858, 0], ["Ag", "4a", 0.2143, 0.2827, 0.6846], ["In", "4a", 0.0311, 0.4004, 0.3204], ["In", "4a", 0.3434, 0.0617, 0.0186], ["Ge", "4a", 0.2793, 0.2393, 0.2565], ["Se", "4a", 0.021, 0.263, 0.5081], ["Se", "4a", 0.1943, 0.0023, 0.8143], ["Se", "4a", 0.1939, 0.2692, 0.0598], ["Se", "4a", 0.243, 0.4876, 0.3542], ["Se", "4a", 0.3983, 0.2415, 0.6295], ["Se", "4a", 0.4745, 0.2436, 0.2946]], "relaxed_in": "vdW-DF-cx", "starting_structure": "a measured one from the Crystallography Open Database", "before_relaxation": {"space_group": "Cc", "cell": {"a": 12.692, "b": 7.492, "c": 12.644, "beta": 109.5}, "sites": [["Ag", "4a", 0, 0.089, 0], ["Ag", "4a", 0.2027, 0.2947, 0.6597], ["In", "4a", 0.0205, 0.408, 0.3071], ["In", "4a", 0.3399, 0.0632, 0.0055], ["Ge", "4a", 0.2725, 0.2355, 0.2483], ["Se", "4a", 0.0091, 0.2639, 0.4894], ["Se", "4a", 0.1941, 0.0089, 0.8058], ["Se", "4a", 0.1966, 0.2661, 0.0553], ["Se", "4a", 0.2254, 0.4864, 0.3328], ["Se", "4a", 0.3925, 0.23, 0.62], ["Se", "4a", 0.4647, 0.2465, 0.294]]}}, "measured": ["Measured at an unlisted temperature: a = 12.692 Å, b = 7.492 Å, c = 12.644 Å and β = 109.50° (Krykhovets et al., Journal of Alloys and Compounds, 1999; COD 1509808). The relaxed volume is 0.5% smaller. In the measured cell, the relaxed fractional coordinates put every atom within 0.19 Å of its measured place."], "notes_on_the_results": {"notes": ["Relaxed Ag₂In₂GeSe₆: space group Cc, 22 atoms in the primitive cell, 25.63 Å³ per atom, 5.84 g/cm³", "Neighbours: Ag1 has 5 Se (4 at 2.63 to 2.81 and 1 at 3.19 Å) [distorted AgSe₅ trigonal bipyramid]. Ag2 has 4 Se at 2.67 to 2.73 Å [AgSe₄, with angles of 92 to 122°]. In1 and In2 have 4 Se at 2.63 to 2.67 Å [InSe₄, with angles of 88 to 123°]. Ge has 4 Se (3 at 2.35 and 1 at 2.37 Å) [GeSe₄ tetrahedron, angles 105 to 121°]. Se1 and Se5 have 2 In at 2.63 to 2.65 Å and 2 Ag at 2.63 to 2.73 Å. Se2, Se3 and Se6 have 1 Ge at 2.35 Å, 1 In at 2.64 to 2.67 Å and 1 Ag at 2.69 to 2.81 Å. Se4 has 1 Ge at 2.37 Å, 1 In at 2.65 Å and 2 Ag at 2.68 and 3.19 Å. The shortest Ag–Ge distance is 3.62 Å, In–Ge 3.63 Å and In–In 3.92 Å.", "Formation energy: −0.306 eV per atom, from fcc Ag (space group Fm-3m), tetragonal In (space group I4/mmm), Ge (space group Fd-3m) and trigonal Se (space group P3_121).", "Magnetism: no moments survive from a start with parallel spins.", "Band gap (vdW-DF-cx): 0.31 eV, direct, at Γ."]}, "run_times": {"this_calculation": ["The learned potential PET-MAD, first guess at the structure, which DFT may not use (22 atoms): 12 s on 4 vCPUs (Intel Xeon).", "VASP, vdW-DF-cx single point, 2 runs (22 atoms): 2.9 min (32 k-points) and 3.9 min (15 k-points, spin-polarised, light settings) on 32 vCPUs.", "The learned potential PET-OMat, finite-difference Hessian to precondition DFT's relaxation (22 atoms): 14 s on 4 vCPUs (AMD EPYC).", "VASP, vdW-DF-cx relaxation (22 atoms, 18 k-points, 6 steps): 11 min on 32 vCPUs (AMD EPYC).", "VASP, vdW-DF-cx single point with band energies (22 atoms, 32 k-points, bands at 95 k-points): 15 min on 32 vCPUs (AMD EPYC).", "Together these used 18 vCPU-hours."]}}